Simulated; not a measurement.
{"formula": "NaTiO(AsO4)", "space_group": "P2_1/c", "property": "electronic permittivity and Born charges", "method": {"name": "HSE06 perturbation theory, with the ions held, on the structure from r²SCAN", "program": "dft", "known_error": "In our tests of HSE06 on 19 crystals without moments, the electronic permittivity was typically 2% from the measured one, and at worst 35% too low."}, "notes": ["The indices and the reflectance, at normal incidence, hold well below the gap and above the vibrations, and the polarisability is by Clausius and Mossotti's relation. A single permittivity is a mean over directions, and the single index and the reflectance follow from the mean electronic permittivity. The principal indices are listed lowest first, and the birefringence is their spread.", "Tensors have x along a and y in the plane of a and b, and a Born tensor is that of the atom at its site's listed position, with a row for each direction of the field. An element's sites are numbered in the structure's order.", "The structure's stability wasn't tested in HSE06.", "The remaining notes are on the crystal's structure and ground state.", "In a wide-gap oxide of Ti, V, Nb, Ta, Mo or W, the gap in r²SCAN is typically 0 to 15% below the measured edge of absorption, by our tests."], "values": {"electronic_permittivity": 3.58, "refractive_index": 1.89, "principal_refractive_indices": [1.824, 1.844, 2.002], "birefringence": 0.178, "reflectance_below_the_gap": 0.095, "electronic_polarisability_Å3_per_formula_unit": 10.6, "electronic_permittivity_tensor": [[3.37, 0, -0.17], [0, 3.4, 0], [-0.17, 0, 3.96]], "born_charges_e": [{"site": "Na", "mean": 1.15, "tensor": [[1.21, 0.03, -0.01], [-0.01, 1.17, 0], [-0.02, -0.07, 1.07]]}, {"site": "Ti", "mean": 5.62, "tensor": [[5.12, 0.62, -1.25], [1.02, 4.79, -0.22], [-0.16, 0.43, 6.96]]}, {"site": "As", "mean": 3.95, "tensor": [[3.69, -0.02, 1.03], [0.01, 4.27, 0], [-0.1, 0.14, 3.88]]}, {"site": "O1", "mean": -2.05, "tensor": [[-2.74, 0.83, -0.89], [0.92, -1.78, 0.44], [-0.78, 0.41, -1.63]]}, {"site": "O2", "mean": -1.93, "tensor": [[-1.43, 0.32, 0.19], [0.23, -2.67, -0.77], [0.17, -0.8, -1.67]]}, {"site": "O3", "mean": -2.68, "tensor": [[-1.81, 0.1, 1.69], [0.03, -1.32, -0.1], [1.59, -0.23, -4.92]]}, {"site": "O4", "mean": -1.96, "tensor": [[-1.49, -0.39, 0.23], [-0.3, -2.57, 0.9], [0.27, 0.97, -1.84]]}, {"site": "O5", "mean": -2.1, "tensor": [[-2.55, -0.83, -0.98], [-0.97, -1.89, -0.59], [-0.96, -0.6, -1.86]]}]}, "structure": {"cell": {"a": 6.716, "b": 8.779, "c": 7.192, "beta": 114.54}, "sites": [["Na", "4e", 0.2474, 0.075, 0.2367], ["Ti", "4e", 0.2523, 0.7434, 0.9829], ["As", "4e", 0.2495, 0.0678, 0.7486], ["O", "4e", 0.0563, 0.1827, 0.5813], ["O", "4e", 0.1507, 0.5408, 0.3858], ["O", "4e", 0.2502, 0.6856, 0.7511], ["O", "4e", 0.3562, 0.5381, 0.1162], ["O", "4e", 0.4355, 0.1878, 0.913]], "relaxed_in": "r²SCAN", "starting_structure": "a calculated one from the Materials Project"}, "ground_state": {"method": "r²SCAN", "program": "dft", "energy_above_hull_meV_per_atom": 0, "magnetic_order": "none"}, "run_times": {"this_property": ["HSE06 single point (32 atoms, 8 k-points): 15 s on 16 vCPUs (AMD EPYC).", "HSE06 DFPT permittivity and Born charges with their ground state (32 atoms, 8 k-points, further k-points of its own for the field's response): 3.0 min on 16 vCPUs (Intel Xeon).", "Together these used 53 vCPU-minutes."]}}